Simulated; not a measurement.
{"formula": "Ag6TaVS8", "space_group": "P-4m2", "property": "effective masses", "method": {"name": "r²SCAN+rVV10 without spin–orbit coupling or phonons, as the bare bands' conductivity masses, averaged over each edge's carriers at 300 K", "program": "The DFT code and BoltzTraP2 26.3.1"}, "notes": ["A carrier's mass is the harmonic mean over directions.", "The distance to the next band is the least at one k-point, among the states within 0.1 eV of the edge.", "Spin–orbit coupling on its heavy atoms can change the masses markedly.", "Spin–orbit coupling splits a degenerate valence top, and can make the holes' density-of-states mass lighter.", "The calculated cell is nearly 8 copies of a smaller one. That folds the bands, so the next band can be the same one, brought from another wavevector.", "The remaining notes are on the crystal's structure and ground state.", "r²SCAN+rVV10 puts Cu's and Ag's filled d levels too high, so such a compound's gap is typically 0.6 to 1.1 eV too narrow, and can close."], "caution": "Some of these results are doubtful; see the notes after them.", "structure": {"cell": {"a": 8.437, "c": 5.973}, "sites": [["Ag", "1a", 0, 0, 0], ["Ag", "1b", 0.5, 0.5, 0], ["Ag", "4i", 0.2479, 0.2479, 0.5], ["Ta", "1c", 0.5, 0.5, 0.5], ["V", "1d", 0, 0, 0.5], ["S", "4j", 0.2159, 0, 0.2827], ["S", "4k", 0.2738, 0.5, 0.2752]], "relaxed_in": "r²SCAN+rVV10", "starting_structure": "a calculated one from the Open Quantum Materials Database"}, "values": {"electron_mass_mₑ": 4.9, "electron_masses_by_direction_mₑ": {"in the ab plane": 19, "along c": 2.0}, "electron_density_of_states_mass_mₑ": 8.9, "effective_density_of_conduction_states_at_300_K_per_cm3": 6.7e+20, "distance_to_the_next_conduction_band_eV": 0.0, "hole_mass_mₑ": 0.82, "hole_masses_by_direction_mₑ": {"in the ab plane": 0.85, "along c": 0.76}, "hole_density_of_states_mass_mₑ": 2.0, "effective_density_of_valence_states_at_300_K_per_cm3": 7.2e+19, "distance_to_the_next_valence_band_eV": 0.0}, "ground_state": {"method": "r²SCAN+rVV10", "program": "dft", "energy_above_hull_meV_per_atom": 46, "magnetic_order": "none"}, "notes_on_the_results": {"notes": ["Two bands meet at the valence top, to within 5 meV.", "The gap of these bands, 1.02 eV, is well under HSE06's with spin–orbit coupling, 1.83, so their edges may be other states than the real ones, or have other shapes."], "on_the_method": {"known_error": "We have no test on bands as narrow as its electrons', whose masses depend strongly on the functional, and whose real carriers often hop as small polarons."}}, "run_times": {"this_property": ["r²SCAN+rVV10 single point with band energies, 6 runs (16 atoms, 24 k-points): from 13 s (bands at 24 k-points) to 66 s (bands at 320 k-points) on 16 vCPUs, summing to 3.9 min.", "BoltzTraP2, band interpolation and Boltzmann transport (16 atoms, 5 bands, 464 irreducible k-points): 18 s on 4 vCPUs (AMD EPYC).", "Together these used 64 vCPU-minutes."]}}